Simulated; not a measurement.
{"formula": "InSn2Te3", "space_group": "Immm", "property": "electric field gradients and quadrupole couplings", "method": {"name": "r²SCAN+rVV10", "program": "dft", "known_error": "In our tests on 74 crystals, 83 quadrupole couplings of various elements lay typically 10% from the measured ones, and within 25% four times in five, though small ones can be far off."}, "notes": ["The gradients are for atoms at rest. Vzz is the tensor's principal value of largest size. A coupling is the size of eQVzz/h, for the isotope's tabulated quadrupole moment Q (Stone, IAEA, INDC(NDS)-0833, 2021). A site's number counts its element's sites in the structure's order.", "Spin–orbit coupling is left out, which can move the gradients at and beside In, Sn and Te. In our tests it moved some heavy elements' by next to nothing, and Bi's in Bi₂Se₃ by over half."], "caution": "Some of these results are doubtful; see the notes after them.", "structure": {"cell": {"a": 4.425, "b": 6.254, "c": 13.418}, "sites": [["In", "2a", 0, 0, 0], ["Sn", "4i", 0, 0, 0.3329], ["Te", "2d", 0.5, 0, 0.5], ["Te", "4j", 0.5, 0, 0.1646]], "relaxed_in": "r²SCAN+rVV10", "starting_structure": "a calculated one from the Alexandria database"}, "values": {"sites": {"In": {"Vzz_1e21_V_per_m2": -0.72, "asymmetry": 0.22, "Vzz_axis": "along b (towards a neighbouring Te)", "isotope": "115In", "quadrupole_coupling_size_MHz": 13.3, "highest_NQR_line_MHz": 2.22}, "Sn": {"Vzz_1e21_V_per_m2": 0.49, "asymmetry": 0.12}, "Te1": {"Vzz_1e21_V_per_m2": null}, "Te2": {"Vzz_1e21_V_per_m2": 2.07, "asymmetry": 0.68}}}, "ground_state": {"method": "r²SCAN+rVV10", "program": "dft", "energy_above_hull_meV_per_atom": 27, "magnetic_order": "none"}, "notes_on_the_results": {"notes": ["In 10²¹ V/m², Vzz comes out as −1.06 (asymmetry 0.85) at Te1. That isn't given as a value, since it changes much with the k-points.", "At In, a coarser mesh of k-points changes the gradient by 10%.", "By Löwdin's projections, In's p orbital along the axis of Vzz holds 0.53 electrons, and the two across it 0.52 each on average. These counts move charge from anions to cations, so they compare only between sites with like neighbours, and to about 0.03 electron. In our tests an imbalance of under 0.2 electron followed the gradient poorly.", "At Sn and Te2, a coarser mesh of k-points may change the gradient by up to a quarter, or by 0.04 × 10²¹ V/m² where it is small.", "Where the asymmetry is near 1, Vzz's sign and axis say little."]}, "run_times": {"this_property": ["r²SCAN+rVV10 single point with electric field gradients, 2 runs (6 atoms): 10 s (1,080 k-points) and 21 s (2,560 k-points) on 16 vCPUs (AMD EPYC).", "r²SCAN+rVV10 single point (6 atoms, 480 k-points): 27 s on 4 vCPUs (AMD EPYC).", "Together these used 10 vCPU-minutes."]}}